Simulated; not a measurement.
{"series": "Mg adatoms on faces of Rh", "what_changes": "the face", "about": "These values are gathered from the members' own records, and the series may have further members that aren't given here. A pair of members is compared in the methods that have both. The methods disagree on it if two put it in opposite orders, each by more than any stated margin, and it's otherwise too close to tell if one is within that margin. Signs are counted likewise. A percentage is null where the mean size is within the margin. Agreement between methods doesn't show that they're right.", "quantities": [{"quantity": "barrier for hopping, in the easiest direction, in eV", "methods_and_checks": ["Plane-wave PAW in the DFT code. Sites and paths were searched on a learned potential that was corrected to each member's first method, and were converged in every semilocal one, while any hybrid's values are single points. A barrier for hopping is the highest saddle on the lowest route that was found from the adatom's lowest site to a copy of it, less that site's energy. On flat faces, mostly of metals, r²SCAN+rVV10's barriers have a median error of 26% against 87 measurements, which misses our mark of 20%."], "members": [{"member": "Rh(100)", "note": "Its own record lists a doubt.", "r²SCAN+rVV10": 0.538, "PBEsol": 0.524, "RPBE": 0.492}, {"member": "Rh(110)", "note": "Its own record lists a doubt.", "PBEsol": 0.248, "r²SCAN+rVV10": 0.199, "RPBE": 0.229}, {"member": "Rh(111)", "note": "Its own record lists a doubt.", "PBEsol": 0.084, "r²SCAN+rVV10": 0.086, "RPBE": 0.077}], "agreement": {"margin": 0.02, "all methods": {"on_each_member's_sign": {"agree": 3, "disagree": 0}, "on_each_pair's_order": {"agree": 3, "disagree": 0}}, "PBEsol against r²SCAN+rVV10": {"on_each_member's_sign": {"agree": 3, "disagree": 0}, "on_each_pair's_order": {"agree": 3, "disagree": 0}, "mean_difference": 0.011, "mean_absolute_difference_as_percent_of_the_mean_size": 7.9, "mean_absolute_difference_in_changes_between_members_as_percent_of_their_mean_size": 13.9}, "RPBE against r²SCAN+rVV10": {"on_each_member's_sign": {"agree": 3, "disagree": 0}, "on_each_pair's_order": {"agree": 3, "disagree": 0}, "mean_difference": -0.00833, "mean_absolute_difference_as_percent_of_the_mean_size": 10.3, "mean_absolute_difference_in_changes_between_members_as_percent_of_their_mean_size": 16.8}}}, {"quantity": "adsorption energy, in eV", "methods_and_checks": ["Plane-wave PAW in the DFT code. Sites and paths were searched on a learned potential that was corrected to each member's first method, and were converged in every semilocal one, while any hybrid's values are single points. An adsorption energy is from the clean slab and the free atom, and is negative where the atom binds. Against 26 measured adsorption energies of metal atoms, nearly all on metals, r²SCAN+rVV10's median error is 26% (0.53 eV; always guessing the measured median gives 15%), and it binds too strongly in 21. That misses our mark of 10%."], "members": [{"member": "Rh(100)", "note": "Its own record lists a doubt.", "r²SCAN+rVV10": -3.331, "PBEsol": -3.18, "RPBE": -2.5}, {"member": "Rh(110)", "note": "Its own record lists a doubt.", "PBEsol": -3.209, "r²SCAN+rVV10": -3.191, "RPBE": -2.541}, {"member": "Rh(111)", "note": "Its own record lists a doubt.", "PBEsol": -2.733, "r²SCAN+rVV10": -2.827, "RPBE": -2.074}], "agreement": {"margin": 0.02, "all methods": {"on_each_member's_sign": {"agree": 3, "disagree": 0}, "on_each_pair's_order": {"agree": 2, "disagree": 1}}, "PBEsol against r²SCAN+rVV10": {"on_each_member's_sign": {"agree": 3, "disagree": 0}, "on_each_pair's_order": {"agree": 2, "disagree": 1}, "mean_difference": 0.0757, "mean_absolute_difference_as_percent_of_the_mean_size": 2.8, "mean_absolute_difference_in_changes_between_members_as_percent_of_their_mean_size": 33.5}, "RPBE against r²SCAN+rVV10": {"on_each_member's_sign": {"agree": 3, "disagree": 0}, "on_each_pair's_order": {"agree": 2, "disagree": 1}, "mean_difference": 0.745, "mean_absolute_difference_as_percent_of_the_mean_size": 23.9, "mean_absolute_difference_in_changes_between_members_as_percent_of_their_mean_size": 35.9}}}]}